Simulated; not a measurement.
{"formula": "KGeH3", "space_group": "P2_1/m", "property": "point defect", "of": {"defect": "Mg on Ge's site"}, "method": {"name": "r²SCAN supercell at one k-point, searched from several starting structures in PBEsol, corrected for its size, and set against HSE06's band edges", "program": "VASP 6.6.1, with our DFT code for the band edges and the permittivity, and pydefect 0.10.1 for the correction"}, "notes": ["Charges from +2 to −2 were calculated, in a supercell of 60 atoms whose images lie 10.7 Å apart. There, at one mean-value k-point, away from Γ, VASP relaxed 16 defect structures with PBEsol, and then, with r²SCAN, the best at each charge that the defect held. A relaxation stops, often at its first step in the second functional, once it is predicted to gain under 4 meV more in the first or 8 meV in the second, and that gain is counted. One that runs out of steps may have up to 50 meV left. The size correction (after Kumagai and Oba) uses a static permittivity of 5.8 to 7.5 by axis.", "An electron that might trap itself beside it wasn't sought. This Mg has no valence electron left to give once the defect's charge is 0, so at +2 the further holes are on the host's atoms. Only the nearest neighbours are listed, so longer bonds may be left out.", "The remaining notes are on the crystal's structure and ground state.", "The gap in r²SCAN is typically 20 to 30% too narrow, by our tests."], "caution": "Some of these results are doubtful; see the notes after them.", "structure": {"cell": {"a": 4.789, "b": 5.369, "c": 6.956, "beta": 110.13}, "sites": [["K", "2e", 0.1412, 0.25, 0.2529], ["Ge", "2e", 0.3817, 0.25, 0.8195], ["H", "2e", 0.7221, 0.25, 0.8363], ["H", "4f", 0.3018, 0.0346, 0.649]], "relaxed_in": "r²SCAN", "starting_structure": "a calculated one, made by putting other elements into a structure from the Materials Project or the Crystallography Open Database and relaxing it with the learned potential PET-OMat"}, "values": {"stable_charges": null, "transition_levels": null, "formation_energy_with_fermi_level_at_valence_band_top_eV": null, "formation_energy_with_fermi_level_in_mid_gap_eV": null}, "ground_state": {"method": "r²SCAN", "program": "our DFT code", "energy_above_hull_meV_per_atom": 0, "magnetic_order": "none"}, "notes_on_the_results": {"notes": ["The band edges are HSE06's, by our DFT code, 3.1 eV apart. Aligned by the mean electrostatic potential, HSE06's valence-band top lies 0.22 eV below r²SCAN's, and its conduction-band bottom 0.28 eV above r²SCAN's, whose gap is 2.61 eV with the supercell's settings. Unless it is said below, a deep level stays put while those edges move, so its depth changes by that edge's shift.", "The defect's levels aren't settled, since not every starting structure settled in the search for a distortion that traps a hole there.", "What follows is what came out all the same, and none of it is settled. As the Fermi level rises through the gap, the defect's charge goes from +2 to 0, then −1. (+2/0) lies 0.88 eV above the valence-band top and 2.24 eV below the conduction-band bottom. It takes more than one electron at once (negative U), and there the charge +1 lies 0.42 eV higher. (0/−1) lies 2.47 eV above the valence-band top and 0.65 eV below the conduction-band bottom.", "At a charge of 0, it has 3 H at 1.78 Å, where Ge had 3 H at 1.60 Å, and lies 0.6 Å off the site. At a charge of −1, with one unpaired electron and 41% of the atoms' spin on one Mg and one K, it has 3 H at 1.84 Å, where Ge had 3 H at 1.60 Å, and lies 0.3 Å off the site. At a charge of +2, it has 1 H at 1.74 Å, where Ge had 3 H at 1.60 Å (of which 2 H are now 2.33 to 2.52 Å away), and lies 0.4 Å off the site, and 3 H atoms have moved 1.5 to 2.0 Å off their sites, and two H have formed a bond of 0.80 Å.", "Formation energy, not settled: 1.51 eV with the Fermi level in mid-gap (−0.24 eV at the valence-band top and 0.86 eV at the conduction-band bottom), with chemical potentials, counted from the elements at 0 K, of −0.89 eV for Mg and 0.00 eV for Ge, in equilibrium with solid KGeH (structure by analogy) and solid KMgH₃ from the Materials Project. By these energies the crystal can't form from H₂ at 1000 K and 1 bar (−0.71 eV for H), so the growth that needs the least of that gas is taken, whether or not it is the best. Where the energy is below zero, the defect would form until it had moved the Fermi level.", "At a charge of +2 the defect can capture an electron from the conduction-band bottom, which frees 1.81 eV. Its luminescence isn't settled, since its levels aren't, so these numbers are only for information. The atoms then move, by 6.2 amu^½ Å in mass-weighted distance, and give 0.86 eV to phonons, so the emission peaks at 0.95 eV. Of that relaxation, 0.26 eV is the correction for the cell's size, mostly for the ions' polarisation beyond it. The motion and its forces are only those within the cell. By the forces that set off that motion, the phonons' mean energy is 95 meV, and so the Huang–Rhys factor is 9.1. That makes the band 0.67 eV wide at half its height in the cold, and 0.69 eV at 300 K. The two states' parabolas cross 0.27 eV up, which is the classical barrier to capture without light. Any error in HSE06's gap passes into these energies. This capture is at the level (+2/+1), 1.30 eV above the valence-band top and 1.81 eV below the conduction-band bottom. That isn't among the levels above, since the state at a charge of +1 misses being stable by 0.42 eV where it comes nearest. In that state, with one unpaired electron and 55% of the atoms' spin on one Mg, one H and two K, it has 1 H at 1.80 Å, where Ge had 3 H at 1.60 Å (of which 2 H are now 2.55 to 3.24 Å away), and lies 0.7 Å off the site, and one H atom has moved 2.6 Å off its site, and two H have formed a bond of 0.84 Å.", "At a charge of +2 at least one starting structure didn't settle, or rearranged the whole cell, and is left out. Not every starting structure settled in the search for a distortion that traps a hole at a charge of 0, so a lower state at a charge of +1 may have been missed.", "These further numbers aren't settled. At a charge of +1 the search for a trapped hole found one that is bound by 0.97 eV, but without the hole that structure relaxes in PBEsol to 0.22 eV below the counted one at 0. The distortion that traps the hole costs 0.91 eV, so that its light would peak at 1.23 eV.", "Another form of this crystal is 3 meV per atom lower, so this one may be unstable to a distortion that this supercell can't hold."], "on_the_method": {"known_error": "This sort of defect wasn't checked systematically, but donors' levels deeper than 0.1 eV were 0.4 eV from measured ones on average, and anion vacancies' 0.6 eV; formation energies were 0.5 eV off for Schottky and Frenkel pairs, nearly all in halides, and a like calculation of neutral oxygen vacancies was 0.8 eV off."}}, "run_times": {"this_property": ["Our DFT code, r²SCAN single point, 2 runs (10 atoms): 7 s (60 k-points) and 13 s (216 k-points) on 4 vCPUs (Intel Xeon).", "Our DFT code, HSE06 single point (10 atoms, 60 k-points): 35 s on 16 vCPUs (Intel Xeon).", "Our DFT code, r²SCAN single point with band energies (10 atoms, 126 k-points, bands at 4 k-points): 11 s on 4 vCPUs (Intel Xeon).", "Our DFT code, r²SCAN DFPT Γ-point phonons, permittivity and Born charges with their ground state (10 atoms, 90 k-points, further k-points of its own for the field's response): 31 s on 16 vCPUs (Intel Xeon).", "pydefect, finite-size charge corrections, 26 runs: 2 to 3 s each on 4 vCPUs (Intel Xeon), summing to 53 s.", "Its runs, timed or not, include those on the perfect crystal, and any on an element, but not those behind its hull of competing phases."]}}